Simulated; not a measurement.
{"formula": "La2P4O13", "space_group": "C222_1", "property": "spin–orbit splittings at the band edges", "method": {"name": "r²SCAN with spin–orbit coupling", "program": "dft", "known_error": "In our tests on 11 semiconductors with no atom heavier than tellurium, r²SCAN's split-off energies were typically 5% under the measured ones (in Carrier and Wei, arXiv:cond-mat/0403409), while its gaps are usually too narrow, and its spin splittings have had only one test against measurement (Sakano et al., arXiv:1205.3005)."}, "notes": ["The bands, and so the gap, were made self-consistent with spin–orbit coupling, with no atom moved.", "The remaining notes are on the crystal's structure and ground state.", "The gap in r²SCAN is typically 20 to 30% too narrow, by our tests."], "values": {"r²SCAN_gap_without_the_coupling_eV": 5.74, "r²SCAN_gap_with_the_coupling_eV": 5.7, "valence_top_at": "Γ", "conduction_bottom_at": "Γ", "valence_spin_splitting_meV": 0, "valence_spin_splitting_coefficient_α_eV_Å": "under 0.05", "conduction_spin_splitting_meV": 0, "conduction_spin_splitting_coefficient_α_eV_Å": "under 0.05"}, "structure": {"cell": {"a": 7.354, "b": 17.984, "c": 8.891}, "sites": [["La", "8c", 0.2484, 0.1456, 0.3599], ["P", "8c", 0.2052, 0.065, 0.7353], ["P", "8c", 0.2421, 0.3422, 0.4996], ["O", "4b", 0, 0.9079, 0.25], ["O", "8c", 0.0846, 0.1494, 0.0937], ["O", "8c", 0.0835, 0.3456, 0.6106], ["O", "8c", 0.2103, 0.387, 0.1177], ["O", "8c", 0.2187, 0.4161, 0.3981], ["O", "8c", 0.2175, 0.0169, 0.2866], ["O", "8c", 0.242, 0.276, 0.3972]], "relaxed_in": "r²SCAN", "starting_structure": "a calculated one from the Materials Project"}, "ground_state": {"method": "r²SCAN", "program": "dft", "energy_above_hull_meV_per_atom": 20, "magnetic_order": "none"}, "notes_on_the_results": {"notes": ["Without the coupling, neither edge is a threefold level that lies clear of the other bands, so no split-off energy is given.", "Spins at the valence edge: the band's two branches lie within 1 meV of each other. Near Γ they have no splitting that is linear in k, or one with a coefficient under 0.05 eV Å. The fit gives about 0.005, which is too small to be resolved here.", "Spins at the conduction edge: the band's two branches lie within 1 meV of each other. Near Γ they have no splitting that is linear in k, or one with a coefficient under 0.05 eV Å. The fit gives about 0.008, which is too small to be resolved here.", "The remaining notes are on the crystal's structure and ground state.", "Another structure of this formula, one from the Materials Project in space group C2/c, lies 10 meV per atom below the crystal."]}, "run_times": {"this_property": ["r²SCAN+SOC single point with band energies (38 atoms, 3×3×3 k-mesh, with a search for the band edges over many further k-points): 2.8 min on 16 vCPUs (AMD EPYC)."]}}